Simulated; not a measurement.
{"formula": "Li2MnSiO4", "space_group": "Pmn2_1", "property": "surface energy and band edges", "of": {"face": "(0 1 0)", "termination": "Li2O2, with MnSiO at 0.79 Å beneath it as cut"}, "method": {"name": "r²SCAN+U (U = 1.7 eV on Mn) on a slab, with HSE06 for the band edges that are marked so", "program": "dft", "known_error": "Magnets with a gap are untested, and on ten faces of other crystals ionisation energies were on average 0.8 eV too low in r²SCAN and 0.4 eV off in HSE06, and up to 1.7 and 1.1 too low. No slab in those tests had a U."}, "notes": ["The slab was started in the crystal's magnetic order, and no other was tried at the face.", "The band edges are the crystal's own, and leave out the face's states in the gap.", "The moments are sizes, for each element's outermost atoms, however deep those lie. Each is within a sphere whose radius is about 0.4 of its atom's shortest bond, so a change in that bond at the face changes the value by that alone.", "The cut breaks 12.8 Li–O (1.95 Å) bonds per nm², for the two new faces together.", "With a U, the d or f electrons at a face may have several states, and no other was sought.", "The slab is bare and stoichiometric. A learned potential (PET-OMat) chose its cut and starting positions, from which r²SCAN+U relaxed it, with its middle held. A reconstruction may have been missed.", "The remaining notes are on the crystal's structure and ground state.", "In our tests on oxides of divalent Mn or Ni, the gap in r²SCAN with a U was mostly too narrow, by up to 1.8 eV.", "r²SCAN+U can choose the wrong magnetic order, or give one to a crystal that really has none."], "values": {"surface_energy_J_per_m2": 0.57, "ionisation_energy_eV": 5.32, "electron_affinity_eV": 1.38, "ionisation_energy_hse06_eV": 5.97, "electron_affinity_hse06_eV": 1.06, "gap_at_face_eV": 3.67, "filled_surface_states_above_valence_top_eV": 0.27, "tensile_surface_stress_averaged_over_directions_N_per_m": -0.2, "outer_atoms_move_out_from_slab_middle_A": {"O": -0.07, "Li": -0.17}, "moment_within_spheres_of_topmost_atoms_μB": {"Mn": 4.04}, "their_moment_within_spheres_in_the_crystal_μB": {"Mn": 4.08}}, "structure": {"cell": {"a": 6.312, "b": 5.343, "c": 4.968}, "sites": [["Li", "4b", 0.2492, 0.1691, 0], ["Mn", "2a", 0, 0.3297, 0.4971], ["Si", "2a", 0, 0.6793, 0.0071], ["O", "2a", 0, 0.3839, 0.913], ["O", "2a", 0, 0.6875, 0.3365], ["O", "4b", 0.2118, 0.8212, 0.8932]], "relaxed_in": "r²SCAN+U (U = 1.7 eV on Mn)", "starting_structure": "a measured one from the Crystallography Open Database", "slab": {"atoms": 96, "thickness_A": 16.0, "surface_cell": {"a": 8.03, "b": 8.03, "gamma": 103.6}}}, "ground_state": {"method": "r²SCAN+U", "program": "dft", "energy_above_hull_meV_per_atom": 0, "magnetic_order": "antiferromagnetic"}, "run_times": {"this_property": ["The learned potential PET-OMat, first guess at the structure, which DFT may not use (32 atoms): 14 s on 4 vCPUs (AMD EPYC).", "The learned potential PET-OMat, screening and relaxations of candidate slabs, 5 runs: from 8 s (at most 96 atoms) to 6.5 min (at most 200 atoms, 5 faces) on 16 vCPUs, summing to 17 min.", "r²SCAN+U relaxation in a fixed cell (64 atoms, 4 k-points, spin-polarised, cell with vacuum, 5 steps): 4 s on one H100 GPU.", "r²SCAN+U single point (64 atoms, 9 k-points, spin-polarised, cell with vacuum): 46 s on 16 vCPUs (Intel Xeon).", "r²SCAN+U single point, 2 runs (32 atoms, spin-polarised): 73 s (60 k-points) and 91 s (45 k-points) on 4 vCPUs (Intel Xeon).", "r²SCAN+U relaxation in a fixed cell, 5 runs (4 k-points, spin-polarised, cell with vacuum): from 42 s (96 atoms, 3 steps) to 7.8 min (256 atoms, 5 steps) on 16 vCPUs (Intel Xeon), summing to 20 min.", "r²SCAN+U single point, 9 runs (spin-polarised): from 19 s (32 atoms, 54 k-points) to 10 min (160 atoms, 6 k-points, cell with vacuum) on 16 vCPUs, summing to 29 min.", "r²SCAN+U single point with band energies, 4 runs (spin-polarised): from 14 s (32 atoms, 3×3×3 k-mesh, bands at 1 k-point) to 26 min (256 atoms, 6 k-points, bands at 14 k-points, cell with vacuum) on 16 vCPUs, summing to 35 min.", "r²SCAN+U single point with band energies (32 atoms, 16 k-points, bands at 1 k-point, spin-polarised): 37 s on 4 vCPUs (Intel Xeon).", "HSE06 single point with band energies (32 atoms, 16 k-points, bands at 1 k-point, spin-polarised): 41 s on 16 vCPUs (Intel Xeon).", "HSE06 single point, 3 runs (spin-polarised, cell with vacuum): from 2.6 min (64 atoms, 4 k-points) to 9.1 min (160 atoms, 2 k-points) on 16 vCPUs (Intel Xeon), summing to 18 min.", "Together these used 32 vCPU-hours and 4 s of an H100.", "These runs were for 3 cuts of its faces together."]}}